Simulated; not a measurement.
{"formula": "SrLa2Zn2Ga2", "space_group": "R-3m", "property": "relaxed structure and formation energy", "method": {"name": "r²SCAN", "program": "dft", "known_error": "On alloys and other crystals with few anions or none in our tests, it missed measured formation enthalpies by 0.05 eV per atom and volumes by 1.5% on average. Its competing phases and elements may have used any of our builds. Put on one zero, their energies agreed within 0.13 meV per atom in nine of ten, but about one magnetic run in fifty ended in another state."}, "notes": ["The hull is built from a list of measured and predicted phases of these elements, in the same method. Most of those were relaxed by a learned potential and then loosely by DFT, which in a few left the potential's cell as it was.", "The states at the Fermi level are averaged over about 0.1 eV.", "Our list of phases has no other structure of this formula, so none was compared."], "structure": {"cell": {"a": 4.513, "c": 29.617}, "sites": [["Sr", "3a", 0, 0, 0], ["La", "6c", 0, 0, 0.1372], ["Zn", "6c", 0, 0, 0.4124], ["Ga", "6c", 0, 0, 0.2561]], "relaxed_in": "r²SCAN", "before_relaxation": {"source": "a calculated one from the Alexandria database", "space_group": "R-3m", "cell": {"a": 4.558, "c": 29.51}, "sites": [["Sr", "3a", 0, 0, 0], ["La", "6c", 0, 0, 0.1369], ["Zn", "6c", 0, 0, 0.4125], ["Ga", "6c", 0, 0, 0.256]]}}, "values": {"formation_energy_eV_per_atom": -0.466, "energy_above_hull_meV_per_atom": 71, "cohesive_energy_eV_per_atom": 3.08, "band_gap_eV": 0.0, "states_at_fermi_level_per_eV_per_atom": 0.2, "unenhanced_sommerfeld_coefficient_mJ_per_K2_per_mol_of_atoms": 0.47, "density_g_per_cm3": 6.06, "volume_Å3_per_atom": 24.88, "magnetic_order": "none", "dimensions_of_bonding": 3, "is_polar": false, "nearest_neighbours_Å": {"Zn–Ga": 2.61, "La–Zn": 3.12, "Sr–Ga": 3.47}, "neighbours": {"Sr": "6 Ga at 3.47 Å and 6 Zn at 3.50 Å", "La": "3 Zn at 3.12 Å, 3 La at 3.14 Å and 4 Ga (3 at 3.15 and 1 at 3.52 Å)", "Zn": "3 Ga at 2.61 Å, 3 La at 3.12 Å and 3 Sr at 3.50 Å", "Ga": "3 Zn at 2.61 Å, 4 La (3 at 3.15 and 1 at 3.52 Å) and 3 Sr at 3.47 Å"}, "lowest_mixture_of_other_formulas": [{"formula": "LaZnGa", "space_group": "P6_3mc", "share_of_atoms": 0.857, "formation_energy_eV_per_atom": -0.627, "structure_is_by_analogy": true}, {"formula": "Sr", "share_of_atoms": 0.143}], "energy_above_that_mixture_meV_per_atom": 71}, "notes_on_the_results": {"notes": ["DFT reaches this structure both by itself and after a learned potential has taken the relaxation's first steps. No distortion of lower symmetry was looked for, except any that an order of spins or orbitals brings, so the crystal may be unstable against one.", "The formation energy is relative to fcc Sr (ferromagnetic in r²SCAN, unlike the real metal; the moments lower that metal by about 8 meV per Sr atom), double hcp La, hcp Zn and α-Ga.", "No lower state came from starting with parallel spins.", "It has no gap, as the valence and conduction bands overlap, by at least 0.50 eV."]}, "run_times": {"relaxation_and_ground_state": ["The learned potential PET-MAD, first guess at the structure, which DFT may not use (7 atoms): 16 s on 4 vCPUs (AMD EPYC).", "r²SCAN single point, 6 runs (7 atoms): from 10 s (50 k-points, spin-polarised) to 20 s (242 k-points, spin-polarised, light settings) on 4 vCPUs (Intel Xeon), summing to 97 s.", "r²SCAN relaxation, 3 runs (7 atoms): from 11 s (50 k-points, 4 steps) to 49 s (256 k-points, 9 steps) on 4 vCPUs (Intel Xeon), summing to 83 s.", "r²SCAN single point with band energies, 2 runs (7 atoms, 338 k-points): 12 s (bands at 156 k-points) and 19 s (bands at 527 k-points) on 16 vCPUs (Intel Xeon).", "r²SCAN single point with band energies, 2 runs (7 atoms, 338 k-points): 18 s (bands at 8 k-points) and 23 s (bands at 24 k-points) on 4 vCPUs (Intel Xeon).", "Together these used 24 vCPU-minutes."]}}